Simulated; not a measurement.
{"formula": "RbCuCrTe2S", "space_group": "P2_1/m", "property": "relaxed structure and formation energy", "method": {"name": "r²SCAN+rVV10", "program": "dft"}, "notes": ["A learned potential took the relaxation's first steps, and DFT finished it. No distortion of lower symmetry was looked for, except any that an order of spins or orbitals brings, so the crystal may be unstable against one.", "The values with spin–orbit coupling rest on a further run, with no atom moved and the spins started along c. All the others leave it out.", "The hull is built from a list of measured and predicted phases of these elements, in the same method. Most of those were relaxed by a learned potential and then loosely by DFT, which in a few left the potential's cell as it was.", "In our tests the cohesive energies of 22 transition metals missed by 0.4 eV per atom on average, and a compound carries its elements' errors in proportion.", "The states at the Fermi level are averaged over about 0.1 eV.", "A label such as Te1 counts that element's sites, in the structure's order.", "Our list of phases has no other structure of this formula, so none was compared.", "Without a U, r²SCAN+rVV10 can turn an insulating sulfide or selenide with moments into a metal, as r²SCAN did GaV₄S₈ in our tests, though most such metals had no gap in HSE06 either.", "r²SCAN+rVV10 can give a metal moments that are too large, or that the real one lacks, and can choose the wrong order."], "caution": "Some of these results are doubtful; see the notes after them.", "structure": {"cell": {"a": 8.851, "b": 3.745, "c": 10.206, "beta": 114.43}, "sites": [["Rb", "2e", 0.2317, 0.25, 0.2432], ["Cu", "2e", 0.4339, 0.25, 0.9042], ["Cr", "2e", 0.8492, 0.25, 0.3666], ["Te", "2e", 0.3822, 0.25, 0.6393], ["Te", "2e", 0.7522, 0.25, 0.0666], ["S", "2e", 0.9734, 0.25, 0.6224]], "relaxed_in": "r²SCAN+rVV10", "before_relaxation": {"source": "a calculated one from the Open Quantum Materials Database", "space_group": "P2_1/m", "cell": {"a": 8.898, "b": 3.79, "c": 10.254, "beta": 114.61}, "sites": [["Rb", "2e", 0.2299, 0.25, 0.2419], ["Cu", "2e", 0.4331, 0.25, 0.9024], ["Cr", "2e", 0.8469, 0.25, 0.3674], ["Te", "2e", 0.3798, 0.25, 0.6359], ["Te", "2e", 0.7538, 0.25, 0.0693], ["S", "2e", 0.9803, 0.25, 0.6215]]}}, "values": {"formation_energy_eV_per_atom": -0.718, "energy_above_hull_meV_per_atom": 40, "cohesive_energy_eV_per_atom": 3.52, "band_gap_eV": 0.0, "states_at_fermi_level_per_eV_per_atom": 0.34, "unenhanced_sommerfeld_coefficient_mJ_per_K2_per_mol_of_atoms": 0.8, "density_g_per_cm3": 5.26, "volume_Å3_per_atom": 25.67, "magnetic_order": "ferromagnetic", "kind_of_order_is_decided_in_this_method": false, "net_moment_μB_per_formula_unit": 2.72, "formation_energy_with_spin_orbit_eV_per_atom": -0.717, "band_gap_with_spin_orbit_eV": 0.0, "states_at_fermi_level_with_spin_orbit_per_eV_per_atom": 0.34, "dimensions_of_bonding": 3, "is_polar": false, "nearest_neighbours_Å": {"Cr–S": 2.38, "Cu–Te": 2.55, "Rb–S": 3.28}, "neighbours": {"Rb": "2 S at 3.28 Å (70° apart), 6 Te at 3.64 to 3.86 Å and 2 Rb at 3.74 Å", "Cu": "4 Te (1 at 2.55, 2 at 2.59 and 1 at 2.61 Å) and 2 Cu at 2.61 Å [CuTe₄ tetrahedron, angles 93 to 120°]", "Cr": "3 S (1 at 2.38 and 2 at 2.42 Å) and 3 Te (2 at 2.76 and 1 at 2.82 Å) [CrS₃Te₃ octahedron, angles 86 to 102°]", "Te1": "1 Cu at 2.55 Å, 2 Cr at 2.76 Å and 3 Rb (2 at 3.64 and 1 at 3.70 Å)", "Te2": "3 Cu (2 at 2.59 and 1 at 2.61 Å), 1 Cr at 2.82 Å and 3 Rb (2 at 3.73 and 1 at 3.86 Å)", "S": "3 Cr (1 at 2.38 and 2 at 2.42 Å) and 2 Rb at 3.28 Å"}, "shortest_distances_of_other_pairs_Å": {"Cu–Cr": 3.42, "Cr–Cr": 3.47}, "lowest_mixture_of_other_formulas": [{"formula": "RbCu2Te2", "space_group": "I4/mmm", "share_of_atoms": 0.417, "formation_energy_eV_per_atom": -0.502, "structure_is_from": "OQMD"}, {"formula": "RbCr5S8", "space_group": "C2/m", "share_of_atoms": 0.292, "formation_energy_eV_per_atom": -1.167, "structure_is_from": "the Materials Project"}, {"formula": "RbCr3Te5", "space_group": "C2/m", "share_of_atoms": 0.188, "formation_energy_eV_per_atom": -0.628, "structure_is_by_analogy": true}, {"formula": "Rb2Te3", "space_group": "Pnma", "share_of_atoms": 0.104, "formation_energy_eV_per_atom": -0.872, "structure_is_from": "the Materials Project"}], "energy_above_that_mixture_meV_per_atom": 40}, "notes_on_the_results": {"notes": ["Through its 4 Te, Cu shares edges with 2 Cu and 2 Cr, and corners with 2 Cu (Cu–Te–Cu 93°) and 1 Cr. Through its 3 Te and 3 S, Cr shares edges with 2 Cu and 4 Cr, and a corner with 1 Cu. That count leaves out Rb.", "The formation energy is relative to bcc Rb, fcc Cu, antiferromagnetic bcc Cr, trigonal Te and orthorhombic S₈.", "The magnetic order is undecided, since the lowest states are too close to rank with confidence."], "on_the_method": {"known_error": "On compounds with a large volume per atom in our tests, it missed measured formation enthalpies by 0.06 eV per atom and volumes by 1.7% on average. Its competing phases and elements may have used any of our builds. Put on one zero, their energies agreed within 0.13 meV per atom in nine of ten, but about one magnetic run in fifty ended in another state."}}, "run_times": {"relaxation_and_ground_state": ["The learned potential PET-OMat, first guess at the structure, which DFT may not use (12 atoms): 7 s on 4 vCPUs (Intel Xeon).", "r²SCAN+rVV10 single point (12 atoms, 36 k-points, spin-polarised): 28 s on 4 vCPUs (Intel Xeon).", "r²SCAN+rVV10 single point, 19 runs: from 6 s (12 atoms, 120 k-points, light settings) to 2.1 min (48 atoms, 84 k-points, spin-polarised) on 16 vCPUs, summing to 12 min.", "r²SCAN+rVV10 relaxation, 3 runs (spin-polarised): from 39 s (12 atoms, 120 k-points, 5 steps) to 1.8 min (24 atoms, 60 k-points, 7 steps) on 16 vCPUs (Intel Xeon), summing to 4.0 min.", "r²SCAN+rVV10 single point with band energies (12 atoms, 336 k-points, bands at 220 k-points, spin-polarised): 71 s on 16 vCPUs (Intel Xeon).", "r²SCAN+rVV10 single point with density of states (12 atoms, 70 k-points, 560-point k-mesh for the density of states, spin-polarised): 37 s on 16 vCPUs (Intel Xeon).", "r²SCAN+rVV10+SOC single point with density of states (12 atoms, 70 k-points, 560-point k-mesh for the density of states): 2.2 min on 16 vCPUs (Intel Xeon).", "Together these used 5.5 vCPU-hours."]}}